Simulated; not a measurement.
{"formula": "Ca4RhIr", "space_group": "C2/c", "property": "Mössbauer parameters", "of": {"nucleus": "193Ir"}, "method": {"name": "r²SCAN", "program": "dft", "known_error": "These runs use's own PAW data, which differ from the ground state's."}, "notes": ["Spin–orbit coupling is left out, which can move the gradients at and beside Ir. In our tests it moved some heavy elements' by next to nothing, and Bi's in Bi₂Se₃ by over half."], "values": {"sites": {"Ir": {"isomer_shift_mm_per_s": 2.21, "quadrupole_splitting_mm_per_s": -1.01, "Vzz_1e21_V_per_m2": -6.17, "asymmetry": 0.62, "Vzz_axis": "at 66° to its shortest bond (to Ca)"}}}, "structure": {"cell": {"a": 9.063, "b": 13.144, "c": 6.295, "beta": 123.58}, "sites": [["Ca", "8f", 0.1304, 0.1795, 0.0934], ["Ca", "8f", 0.194, 0.4436, 0.2598], ["Rh", "4e", 0, 0.0047, 0.25], ["Ir", "4e", 0, 0.6374, 0.25]], "relaxed_in": "r²SCAN", "starting_structure": "a calculated one from the Alexandria database"}, "ground_state": {"method": "r²SCAN", "program": "dft", "energy_above_hull_meV_per_atom": 20, "magnetic_order": "none"}, "notes_on_the_results": {"notes": ["The parameters are for atoms at rest. Velocities are for the γ ray of 73 keV. The splitting has the sign of eQVzz, for the ground level's tabulated quadrupole moment Q of +751 mb (Stone, IAEA, INDC(NDS)-0833, 2021).", "By Löwdin's projections in the DFT code, Ir's d orbitals hold 8.45 electrons, and dxy + dx²−y² − (dxz + dyz)/2 − dz² is +0.02, with z along the axis of Vzz. These counts move charge from anions to cations, so they compare only between sites with like neighbours, and to about 0.03 electron. A positive imbalance makes Vzz more positive, but uneven p orbitals, which aren't counted, often outweigh it.", "The isomer shift is against Ir metal, from the density at the nucleus by a straight line that is fitted to the measured shifts of 7 sites. So few sites make the known error itself unsure, and five of them are complex ions, which we calculated in salts of our own choice."]}, "run_times": {"this_property": ["r²SCAN single point with electric field gradients (12 atoms, 640 k-points): 2.2 min on 4 vCPUs (Intel Xeon).", "r²SCAN single point with electric field gradients on a coarser k-mesh as a check (12 atoms, 320 k-points): 60 s on 4 vCPUs (Intel Xeon).", "r²SCAN single point (12 atoms, 320 k-points): 22 s on 16 vCPUs (AMD EPYC).", "Together these used 19 vCPU-minutes."]}}